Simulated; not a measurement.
{"formula": "FeNi2Rh", "space_group": "P4/mmm", "property": "surface energy and work function", "of": {"face": "(1 1 1)", "termination": "FeNi2Rh, with FeNi2Rh at 2.09 Å beneath it as cut"}, "method": {"name": "r²SCAN on a slab", "program": "dft", "known_error": "In our r²SCAN tests on four faces of Fe and Ni, work functions were 0.25 to 1.0 eV too low, and Fe's mean surface energy matched measurement; other magnets' are untested."}, "notes": ["The slab was started in the crystal's magnetic order, and no other was tried at the face.", "The surface stress is rough: in our test on one face of a metal, it went from 0.8 to 1.9 N/m with the mesh and the thickness.", "The moments are sizes, for each element's outermost atoms, however deep those lie. Each is within a sphere whose radius is about 0.4 of its atom's shortest bond, so a change in that bond at the face changes the value by that alone.", "The cut breaks 17.6 Fe–Ni (2.57 Å), 17.6 Ni–Rh (2.57 Å), 8.8 Fe–Rh (2.54 Å) and 8.8 Ni–Ni (2.54 Å) bonds per nm², for the two new faces together.", "The slab is bare and stoichiometric. A learned potential (PET-OMat) chose its cut and starting positions, from which r²SCAN relaxed it. A reconstruction may have been missed, and no other thickness was tried.", "The remaining notes are on the crystal's structure and ground state.", "r²SCAN can give a metal moments that are too large, or that the real one lacks, and can choose the wrong order."], "caution": "The crystal's structure or ground state is in some doubt; see the notes after the results.", "structure": {"cell": {"a": 3.595, "c": 3.676}, "sites": [["Fe", "1a", 0, 0, 0], ["Ni", "2e", 0, 0.5, 0.5], ["Rh", "1c", 0.5, 0.5, 0]], "relaxed_in": "r²SCAN", "starting_structure": "a calculated one from the Alexandria database", "slab": {"atoms": 20, "thickness_A": 10.5, "surface_cell": {"a": 5.08, "b": 5.14, "gamma": 60.4}}}, "values": {"surface_energy_J_per_m2": 2.18, "work_function_eV": 4.8, "tensile_surface_stress_averaged_over_directions_N_per_m": 1.9, "outer_atoms_move_out_from_slab_middle_A": {"Fe": -0.07, "Ni": -0.07, "Rh": 0.0}, "moment_within_spheres_of_topmost_atoms_μB": {"Fe": 3.31, "Ni": 0.91, "Rh": 0.79}, "their_moment_within_spheres_in_the_crystal_μB": {"Fe": 3.27, "Ni": 0.88, "Rh": 0.78}}, "ground_state": {"method": "r²SCAN", "program": "dft", "energy_above_hull_meV_per_atom": 0, "magnetic_order": "ferromagnetic"}, "notes_on_the_results": {"notes": ["The remaining notes are on the crystal's structure and ground state.", "The ground state leaves out spin–orbit coupling, which is strong on Rh, and can change or remove the moments, and with them the order and any gap."]}, "run_times": {"this_property": ["The learned potential PET-OMat, first guess at the structure, which DFT may not use (4 atoms): 7 s on 4 vCPUs (AMD EPYC).", "The learned potential PET-OMat, screening and relaxations of candidate slabs, 3 runs (at most 96 atoms): from 17 s (1 face) to 67 s (13 faces) on 16 vCPUs, summing to 1.7 min.", "r²SCAN relaxation in a fixed cell, 3 runs (spin-polarised, cell with vacuum): from 26 s (12 atoms, 121 k-points, 5 steps) to 43 s (20 atoms, 64 k-points, 4 steps) on 16 vCPUs (Intel Xeon), summing to 1.8 min.", "r²SCAN single point, 3 runs (spin-polarised, cell with vacuum): from 21 s (12 atoms, 256 k-points) to 88 s (12 atoms, 240 k-points) on 16 vCPUs, summing to 2.6 min.", "r²SCAN single point, 3 runs (4 atoms, spin-polarised): from 32 s (4,608 k-points) to 2.1 min (3,751 k-points) on 4 vCPUs (AMD EPYC), summing to 3.5 min.", "Together these used 1.9 vCPU-hours.", "These runs were for 3 cuts of its faces together."]}}